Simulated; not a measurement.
{"formula": "Na2Se3", "space_group": "Pnma", "property": "point defect", "of": {"defect": "As on Se's site", "site": ["Se", "4c", 0.3813, 0.25, 0.197]}, "method": {"name": "HSE06 supercell at one k-point, with the atoms held where r²SCAN left them after a search in PBEsol, and corrected for its size", "program": "VASP 6.6.1, with our DFT code for the band gap and the permittivities, our DFT code for the search for higher spins, and pydefect 0.10.1 for the correction"}, "notes": ["Only the nearest neighbours are listed, so longer bonds may be left out."], "caution": "The crystal's structure or ground state is in some doubt; see the notes after the results.", "values": {"host_band_gap_eV": 1.4, "stable_charges": [1, 0, -1], "transition_levels": [{"charges": "+1/0", "above_valence_band_eV": null, "below_conduction_band_eV": null}, {"charges": "0/-1", "above_valence_band_eV": 1.18, "below_conduction_band_eV": 0.21}]}, "structure": {"cell": {"a": 14.012, "b": 8.409, "c": 4.204}, "sites": [["Na", "8d", 0.1216, 0.0265, 0.2003], ["Se", "4c", 0.0204, 0.25, 0.647], ["Se", "4c", 0.2455, 0.25, 0.843], ["Se", "4c", 0.3813, 0.25, 0.197]], "relaxed_in": "r²SCAN", "starting_structure": "a guess, made by putting other elements into another crystal's structure, and relaxing or resizing it with learned potentials"}, "ground_state": {"method": "r²SCAN", "program": "our DFT code", "energy_above_hull_meV_per_atom": 0, "magnetic_order": "none"}, "notes_on_the_results": {"notes": ["Charges from +1 to −1 were calculated, in a supercell of 80 atoms whose images lie 11.9 Å apart. There, at one mean-value k-point, away from Γ, VASP relaxed eleven defect structures with PBEsol, and then, with r²SCAN, the best at each charge that the defect held. A relaxation stops, often at its first step in the second functional, once it is predicted to gain under 4 meV more in the first or 8 meV in the second, and that gain is counted. One that runs out of steps may have up to 50 meV left. The size correction (after Kumagai and Oba) uses a static permittivity of 6.0 to 18.8 by axis. Of three sites it is on the one that is lowest at a charge of −1, by 0.55 and 0.63 eV in PBEsol. Its other charges were started only there, and on another site its levels may differ.", "VASP then ran HSE06 on three of the defect's structures and on the perfect cell, with the atoms held. Those are the states that were stable in r²SCAN or might become so, and the hybrid hasn't tested any other charge. The valence-band top is the perfect cell's highest level, moved by r²SCAN's step from its k-point to the true top, and the gap of 1.4 eV is HSE06's by our DFT code.", "As the Fermi level rises through the gap, the defect's charge goes from +1 to 0, then −1. (0/−1) lies 1.18 eV above the valence-band top and 0.21 eV below the conduction-band bottom.", "At a charge of −1, it has 2 Se at 2.48 Å, where Se had 2 Se at 2.42 Å. At a charge of 0, with one unpaired electron and 59% of the atoms' spin on one As, it has 2 Se at 2.40 Å, where Se had 2 Se at 2.42 Å. At a charge of +1, it has 2 Se at 2.35 Å, where Se had 2 Se at 2.42 Å.", "Where a closed shell's last filled and first empty orbitals lay close in energy and were at least partly localised, our DFT code relaxed it in r²SCAN both without spin and as a triplet. For the charge of +1, where they lay 0.28 eV apart, the triplet puts a hole into the valence band, and so isn't counted as a state of the defect; its total energy is 0.14 eV higher than the closed shell's. With the true, wider gap the defect might hold such a triplet, so the spin at +1 is unsure in r²SCAN. For the charge of −1, where they lay 0.35 eV apart, the triplet puts an electron into the conduction band, and so isn't counted as a state of the defect; its total energy is 0.20 eV higher than the closed shell's. Our DFT code then ran HSE06 on both spins, each held at its own structure in r²SCAN. In HSE06 the triplet at +1 puts a carrier into a band. At the closed shell's structure instead, the triplet puts a carrier into a band. In HSE06 the triplet at −1 is 0.34 eV higher than the closed shell. At the closed shell's structure instead, the triplet puts a carrier into a band. No state with opposed spins and no net moment was sought.", "The level (+1/0) lies so near the valence-band top that the charge +1 may not be stable. In the study in r²SCAN, the last electron at a charge of −1 is bound hardly more deeply, if at all, than one that traps itself in the perfect crystal, which gains perhaps 0.23 eV with its self-interaction avoided. So it may belong or pass to the host, and that charge may not be stable.", "With two or more holes, this defect may have a lower structure than the search found, since the atoms around it can then bond or move in more ways than were tried. So the values that this is likeliest to change aren't given, and the others are for the structures that were found.", "The remaining notes are on the crystal's structure and ground state.", "Learned potentials relaxed some other structures of this formula and put them higher, and DFT didn't calculate them, so one may still be lower.", "At its size, the gap in r²SCAN is typically 20 to 40% too narrow, by our tests, and can be under half the real one."], "on_the_method": {"known_error": "Only two deep acceptors' levels were checked, which were 0.06 and 0.13 eV deeper than measured."}}, "run_times": {"this_property": ["Our DFT code, r²SCAN single point (20 atoms, 30 k-points): 29 s on 4 vCPUs (Intel Xeon).", "Our DFT code, HSE06 single point with band energies (20 atoms, 32 k-points, bands at 2 k-points): 2.7 min on 32 vCPUs (Intel Xeon).", "Our DFT code, r²SCAN single point with band energies (20 atoms, 42 k-points, bands at 4 k-points): 45 s on 4 vCPUs (Intel Xeon).", "Our DFT code, r²SCAN DFPT Γ-point phonons, permittivity and Born charges with their ground state (20 atoms, 48 k-points, further k-points of its own for the field's response): 3.3 min on 16 vCPUs (Intel Xeon).", "Our DFT code, r²SCAN DFPT Γ-point phonons with their ground state (20 atoms, 180 k-points): 4.6 min on 16 vCPUs (Intel Xeon).", "pydefect, finite-size charge corrections, 18 runs: 2 to 4 s each on 4 vCPUs (AMD EPYC), summing to 51 s.", "Our DFT code, r²SCAN relaxation of a supercell's atoms, to compare its spins, 4 runs (80 atoms, 1 k-point): from 2.9 min (1 step) to 77 min (spin-polarised, 15 steps) on 4 vCPUs (Intel Xeon), summing to 99 min.", "Our DFT code, HSE06 single point of a supercell, to compare its spins, 6 runs (80 atoms, 1 k-point): from 2.2 min to 36 min (spin-polarised) on 4 vCPUs (Intel Xeon), summing to 58 min.", "Its runs, timed or not, include those on the perfect crystal, and the semilocal search for the defect's structures."]}}